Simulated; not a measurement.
{"formula": "KAgMgS2", "space_group": "P2/c", "property": "effective masses", "method": {"name": "r²SCAN+rVV10 without spin–orbit coupling or phonons, as the bare bands' conductivity masses, averaged over each edge's carriers at 300 K", "program": "The DFT code and BoltzTraP2 26.3.1", "known_error": "In our tests against HSE06 with spin–orbit coupling, r²SCAN's mean masses were 8% off for the electrons of 12 semiconductors and 13% off for the holes of nine, which were mostly too light."}, "notes": ["A carrier's mass is the harmonic mean over directions.", "The distance to the next band is the least at one k-point, among the states within 0.1 eV of the edge.", "Coordinates of k are in the reciprocal axes of the conventional cell.", "The remaining notes are on the crystal's structure and ground state.", "r²SCAN+rVV10 puts Cu's and Ag's filled d levels too high, so such a compound's gap is typically 0.6 to 1.1 eV too narrow, and can close."], "structure": {"cell": {"a": 7.188, "b": 5.886, "c": 6.139, "beta": 109.46}, "sites": [["K", "2e", 0, 0.2646, 0.25], ["Ag", "2b", 0.5, 0.5, 0], ["Mg", "2f", 0.5, 0.9982, 0.25], ["S", "4g", 0.2726, 0.1975, 0.9118]], "relaxed_in": "r²SCAN+rVV10", "starting_structure": "a calculated one from the Alexandria database"}, "values": {"electron_mass_mₑ": 0.49, "electron_masses_by_direction_mₑ": {"at 15° from the normal to the bc plane": 0.38, "at 15° from c": 0.47, "along b": 0.76}, "electron_density_of_states_mass_mₑ": 0.72, "effective_density_of_conduction_states_at_300_K_per_cm3": 1.5e+19, "conduction_bottom_at": "near k = (0, 0.07, 0)", "distance_to_the_next_conduction_band_eV": 0.25, "hole_mass_mₑ": 0.73, "hole_masses_by_direction_mₑ": {"at 3° from c": 0.34, "along b": 1.0, "at 3° from the normal to the bc plane": 5.1}, "hole_density_of_states_mass_mₑ": 1.1, "effective_density_of_valence_states_at_300_K_per_cm3": 3.1e+19, "valence_top_at": "Γ", "distance_to_the_next_valence_band_eV": 0.55}, "ground_state": {"method": "r²SCAN+rVV10", "program": "dft", "energy_above_hull_meV_per_atom": 34, "magnetic_order": "none"}, "run_times": {"this_property": ["r²SCAN+rVV10 single point with band energies, 6 runs (10 atoms, 40 k-points): from 6 s (bands at 70 k-points) to 23 s (bands at 252 k-points) on 16 vCPUs (Intel Xeon), summing to 84 s.", "r²SCAN+rVV10 single point with band energies (10 atoms, 40 k-points, bands at 1 k-point): 17 s on 4 vCPUs (Intel Xeon).", "BoltzTraP2, band interpolation and Boltzmann transport (10 atoms, 3 bands, 611 irreducible k-points): 25 s on 4 vCPUs (AMD EPYC).", "Together these used 25 vCPU-minutes."]}}